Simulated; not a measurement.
{"formula": "La15Rh5Cd2", "space_group": "R3m", "property": "electric field gradients and quadrupole couplings", "method": {"name": "r²SCAN", "program": "dft", "known_error": "In our tests on 74 crystals, 83 quadrupole couplings of various elements lay typically 10% from the measured ones, and within 25% four times in five, though small ones can be far off."}, "notes": ["The gradients are for atoms at rest. Vzz is the tensor's principal value of largest size. A coupling is the size of eQVzz/h, for the isotope's tabulated quadrupole moment Q (Stone, IAEA, INDC(NDS)-0833, 2021). A site's number counts its element's sites in the structure's order."], "caution": "Some of these results are doubtful; see the notes after them.", "values": {"sites": {"La1": {"Vzz_1e21_V_per_m2": -8.77, "asymmetry": 0.0, "Vzz_axis": "along c", "isotope": "139La", "quadrupole_coupling_size_MHz": 43.7, "highest_NQR_line_MHz": 9.37}, "La2": {"Vzz_1e21_V_per_m2": -10.2, "asymmetry": 0.0, "Vzz_axis": "along c", "isotope": "139La", "quadrupole_coupling_size_MHz": 50.7, "highest_NQR_line_MHz": 10.9}, "La3": {"Vzz_1e21_V_per_m2": -9.93, "asymmetry": 0.0, "Vzz_axis": "along c", "isotope": "139La", "quadrupole_coupling_size_MHz": 49.5, "highest_NQR_line_MHz": 10.6}, "La4": {"Vzz_1e21_V_per_m2": 7.08, "asymmetry": 0.15, "Vzz_axis": "at 85° to its shortest bond (to Rh)", "isotope": "139La", "quadrupole_coupling_size_MHz": 35.3, "highest_NQR_line_MHz": 7.55}, "La5": {"Vzz_1e21_V_per_m2": 3.64, "asymmetry": 0.69, "Vzz_axis": "at 62° to its shortest bond (to Rh)", "isotope": "139La", "quadrupole_coupling_size_MHz": 18.1, "highest_NQR_line_MHz": 3.69}, "La6": {"Vzz_1e21_V_per_m2": 3.94, "asymmetry": 0.98, "isotope": "139La", "quadrupole_coupling_size_MHz": 19.6, "highest_NQR_line_MHz": 3.77}, "La7": {"Vzz_1e21_V_per_m2": 5.04, "asymmetry": 0.49, "Vzz_axis": "at 82° to its shortest bond (to Rh)", "isotope": "139La", "quadrupole_coupling_size_MHz": 25.1, "highest_NQR_line_MHz": 5.25}, "La8": {"Vzz_1e21_V_per_m2": -10.5, "asymmetry": 0.14, "Vzz_axis": "at 64° to its shortest bond (to Rh)", "isotope": "139La", "quadrupole_coupling_size_MHz": 52.2, "highest_NQR_line_MHz": 11.2}, "La9": {"Vzz_1e21_V_per_m2": 2.93, "asymmetry": 0.31, "Vzz_axis": "at 75° to its shortest bond (to Rh)", "isotope": "139La", "quadrupole_coupling_size_MHz": 14.6, "highest_NQR_line_MHz": 3.1}, "La10": {"Vzz_1e21_V_per_m2": -3.63, "asymmetry": 0.33, "Vzz_axis": "at 82° to its shortest bond (to Rh)", "isotope": "139La", "quadrupole_coupling_size_MHz": 18.1, "highest_NQR_line_MHz": 3.83}, "La11": {"Vzz_1e21_V_per_m2": 6.73, "asymmetry": 0.03, "Vzz_axis": "at 83° to its shortest bond (to Rh)", "isotope": "139La", "quadrupole_coupling_size_MHz": 33.5, "highest_NQR_line_MHz": 7.18}, "La12": {"Vzz_1e21_V_per_m2": -3.12, "asymmetry": 0.75, "Vzz_axis": "at 12° to its shortest bond (to Cd)", "isotope": "139La", "quadrupole_coupling_size_MHz": 15.6, "highest_NQR_line_MHz": 3.13}, "Rh1": {"Vzz_1e21_V_per_m2": 9.71, "asymmetry": 0.0}, "Rh2": {"Vzz_1e21_V_per_m2": -9.95, "asymmetry": 0.83}, "Rh3": {"Vzz_1e21_V_per_m2": -11.5, "asymmetry": 0.96}, "Rh4": {"Vzz_1e21_V_per_m2": 9.44, "asymmetry": 0.35}, "Cd1": {"Vzz_1e21_V_per_m2": 2.19, "asymmetry": 0.0}, "Cd2": {"Vzz_1e21_V_per_m2": 1.18, "asymmetry": 0.09}}}, "structure": {"cell": {"a": 10.131, "c": 44.56}, "sites": [["La", "3a", 0, 0, 0], ["La", "3a", 0, 0, 0.1544], ["La", "3a", 0, 0, 0.4093], ["La", "9b", 0.1274, 0.8726, 0.0837], ["La", "9b", 0.1264, 0.8736, 0.5605], ["La", "9b", 0.1258, 0.8742, 0.8453], ["La", "9b", 0.1268, 0.8732, 0.702], ["La", "9b", 0.1313, 0.8687, 0.9304], ["La", "9b", 0.2049, 0.7951, 0.007], ["La", "9b", 0.207, 0.793, 0.2977], ["La", "9b", 0.2083, 0.7917, 0.4398], ["La", "9b", 0.2091, 0.7909, 0.1574], ["Rh", "3a", 0, 0, 0.8869], ["Rh", "9b", 0.1458, 0.8542, 0.3751], ["Rh", "9b", 0.1853, 0.8147, 0.6327], ["Rh", "9b", 0.1894, 0.8106, 0.7875], ["Cd", "3a", 0, 0, 0.2812], ["Cd", "9b", 0.1042, 0.8958, 0.2231]], "relaxed_in": "r²SCAN", "starting_structure": "a calculated one from the Materials Project"}, "ground_state": {"method": "r²SCAN", "program": "dft", "energy_above_hull_meV_per_atom": 0, "magnetic_order": "none"}, "notes_on_the_results": {"notes": ["At Rh1, Rh2, Rh3, Rh4, Cd1 and Cd2, a coarser mesh of k-points may change the gradient by up to a quarter, or by 0.04 × 10²¹ V/m² where it is small.", "Where the asymmetry is near 1, Vzz's sign and axis say little."]}, "run_times": {"this_property": ["r²SCAN single point with electric field gradients, 2 runs (44 atoms): 2.1 min (49 k-points) and 2.9 min (108 k-points) on 16 vCPUs (Intel Xeon)."]}}